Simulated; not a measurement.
{"formula": "PuSn2F8", "space_group": "C2/m", "property": "refractive index and optical absorption", "method": {"name": "r²SCAN+rVV10 by independent particles, moved to HSE06's gap, without excitons, local fields, phonons or spin–orbit coupling", "program": "dft", "known_error": "We have no test on magnets, and in our tests on 54 other crystals with direct gaps over 1.2 eV, it missed the refractive index measured below the gap by 3% on average."}, "notes": ["Spin–orbit coupling, which is left out, splits a partly filled f shell, and may change the gap and this spectrum markedly.", "The onsets share the error of HSE06's gap. We have no test on such magnets, and in our tests on four magnetic dioxides of actinides HSE06 missed the measured gap by 0.3 eV on average.", "The remaining notes are on the crystal's structure and ground state.", "A partly filled 5f shell has several states in r²SCAN, and a calculation can end in one that is up to 0.1 eV per atom above the lowest, with another gap and another ranking of the magnetic orders.", "r²SCAN puts the filled 5f levels of plutonium too high and the empty ones too low, so the real gap may be much wider than r²SCAN's, as it was by 1.5 to 2 eV in our tests of three dioxides.", "r²SCAN+rVV10 can choose the wrong magnetic order, or give one to a crystal that really has none."], "caution": "Some of these results are doubtful; see the notes after them.", "structure": {"cell": {"a": 7.196, "b": 7.615, "c": 7.147, "beta": 115.5}, "sites": [["Pu", "2a", 0, 0, 0], ["Sn", "4i", 0.3303, 0, 0.7024], ["F", "4i", 0.027, 0, 0.6924], ["F", "4i", 0.3356, 0, 0.0195], ["F", "8j", 0.1826, 0.2192, 0.1998]], "relaxed_in": "r²SCAN+rVV10", "starting_structure": "a calculated one from the Alexandria database"}, "values": {"refractive_index_at_long_wavelengths": 1.82, "electronic_permittivity": 3.3, "refractive_index_at_589_nm": 2.01, "refractive_index_at_589_nm_by_polarisation": {"nearly perpendicular to the bc plane": 1.9, "at 5° from c": 2.0, "along b": 2.12}, "birefringence_at_long_wavelengths": 0.1, "birefringence_at_589_nm": 0.215, "abbe_number": null, "onset_of_direct_absorption_at_1_per_μm_eV": 2.15, "onset_above_band_gap_eV": 0.15, "onset_of_direct_absorption_at_10_per_μm_eV": 2.89, "direct_absorption_at_589_nm_per_μm": 0.39, "efficiency_of_an_ideal_solar_cell_0.5_μm_thick_by_direct_absorption_percent": 18.4}, "ground_state": {"method": "r²SCAN+rVV10", "program": "dft", "energy_above_hull_meV_per_atom": 81, "magnetic_order": "ferromagnetic", "kind_of_order_is_decided_in_this_method": false}, "notes_on_the_results": {"notes": ["Every transition is moved up by 1.05 eV, which makes the least direct gap 2.04 eV, as in HSE06. The band gap in HSE06 is 2.00 eV, and without phonons nothing is absorbed between the two.", "The transition across r²SCAN+rVV10's least direct gap, at Γ, is forbidden or nearly so: its Kane energy 2|p|²/m is under 0.01 eV. No transition at that point up to 3.0 eV higher has a mean Kane energy of 1 eV.", "The polarisations' onsets lie close together: their spread, from where one reaches 1 per μm to where all do, is 0.04 eV.", "Up to 9 eV, the mean ε₂, smoothed by 0.1 eV, has peaks of 1.3 at 3.0 eV, 0.48 at 4.6 eV and 5.3 at 6.9 eV.", "Light of 589 nm lies above the direct gap, so the index there is the real part of a complex one, which we haven't tested and which can change fast with the wavelength. The mean index rises by 0.0265 from 656 to 486 nm, for an Abbe number of 38.2, which doesn't count, since the crystal absorbs at or near those wavelengths.", "Sunlight (AM1.5G) offers 14.6 mA/cm² above the band gap of 2.00 eV, of which a film 500 nm thick on a mirror, with no reflection at its front, absorbs 11.8. With only the radiative loss of a perfect absorber with that gap, a film's efficiency would be 18.4%. That is as uncertain as the absorption near the edge.", "The shift exceeds the gap that it corrects, so the strength of the absorption near the edge is uncertain. Where that absorption is strong, the index is uncertain too, even at long wavelengths. In a magnet one shift for all transitions is crude, and those within an ion's own shell, which colour many such crystals, are missing. Local fields would lower the index and the absorption most for light polarised perpendicular to its layers. In our tests on four layered semiconductors, that index less the one within the layers was 0.2 to 0.6 too high, so a large birefringence may be half the real one, and a small one many times too small or of the wrong sign. With Pu, spin–orbit coupling could lower the edge by anything from almost nothing to about 1.2 eV, and no value from this spectrum is corrected for that. If p, d or f levels of Pu form a band edge, spin–orbit coupling mixes them, which can brighten a weak or forbidden transition, though not one that parity forbids. r²SCAN+rVV10 misplaces the f levels of Pu, so the transitions from or to them are unreliable.", "The remaining notes are on the crystal's structure and ground state.", "The crystal's relaxation moved far from the starting structure.", "The ground state's moments on plutonium are the spins alone, without the orbital moments that spin–orbit coupling brings. The real moments on plutonium, and their order, may be quite different, or they may vanish.", "The magnetic order is undecided, since the lowest states are too close to rank with confidence.", "The gap depends on the order: in r²SCAN+rVV10 and on the same k-points, another state, with opposed spins and no net moment, has a gap that is 0.05 eV wider."]}, "run_times": {"this_property": ["HSE06 single point with band energies, 2 runs (11 atoms, 45 k-points, bands at 6 k-points, spin-polarised): 2.5 to 2.6 min each on 16 vCPUs (AMD EPYC).", "PBEsol+U single point, 2 runs (11 atoms, 18 k-points, spin-polarised): 8 to 11 s each on 4 vCPUs (AMD EPYC).", "PBEsol+U search for the lowest filling of the orbitals (11 atoms, 18 k-points, spin-polarised, light settings): 39 s on 4 vCPUs (AMD EPYC).", "r²SCAN+rVV10 single point with independent-particle optics, 2 runs (11 atoms, 294 k-points, spin-polarised): 55 s (1 k-point for the optics, 28 empty bands) and 4.5 min (49 empty bands, k·p interpolation between the k-points) on 16 vCPUs (AMD EPYC).", "Together these used 2.9 vCPU-hours."]}}